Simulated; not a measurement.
{"formula": "TaOBr2Cl", "space_group": "C2/m", "property": "phonon spectrum", "method": {"name": "harmonic phonons by finite displacements in r²SCAN+rVV10", "program": "The DFT code for the forces and phonopy 4.13 for the interpolation, with our own scripts for the force constants and sums", "known_error": "In our tests of r²SCAN on insulators without moments, the highest optical frequency at Γ, without any longitudinal shift, was typically 1.3% from the measured one (91 crystals) and the entropy at 298 K 1.2% (62), with nine in ten within about 6 and 4%, but one soft polar mode was 30% too low."}, "notes": ["The force constants are from frozen waves at 6 distinct wavevectors, on a superlattice that is at least 7 Å across.", "The LO–TO splitting is from Born charges and ε∞ found by perturbation theory with r²SCAN.", "The optical frequencies at Γ are without the shift of the longitudinal modes.", "The sums over the modes are given whether or not the crystal survives to each temperature, and leave out anharmonicity and thermal expansion.", "An instability between the calculated wavevectors could be missed, as could a weak one to a uniform strain.", "The Debye temperature is that of a Debye spectrum with the same mean frequency, and can lie far from the usual one, which rests on the sound waves.", "The dispersion's lines are in the reciprocal axes of the conventional cell, and run from Γ up to the wave that doubles the primitive cell. A point with * is interpolated, which is least sure for the lowest branches, and can make a real mode imaginary. At ζ = 0 the longitudinal modes have their shift for that direction. On a superlattice under 10 Å across, a low mode with * can be off by half or more, as one was in our test of HfVGe. Here the interpolation may well make the lowest modes too soft.", "Wavevectors q are in the reciprocal axes of the conventional cell.", "The values leave out spin–orbit coupling.", "The remaining notes are on the crystal's structure and ground state.", "The gap of a halide in r²SCAN+rVV10 is typically 25 to 35% too narrow, by our tests."], "caution": "Some of these results are doubtful; see the notes after them.", "values": {"has_imaginary_modes": false, "highest_frequency_cm-1": 919, "optical_frequencies_at_gamma_cm-1": [35, 37, 59, 63, 68, 73, 77, 82, 87, 113, 114, 117, 125, 132, 155, 177, 188, 253, 255, 263, 274, 298, 319, 382, 383, 454, 454], "highest_longitudinal_frequency_at_gamma_cm-1": 792, "frequencies_at_zone_boundary_cm-1": {"q = (0, 0, 1/2)": [14, 18, 28, 32, 34, 60, 63, 69, 71, 75, 82, 87, 112, 113, 117, 125, 133, 155, 189, 195, 258, 262, 264, 276, 316, 319, 382, 386, 454, 454], "q = (1, 0, 1/2)": [23, 25, 37, 38, 38, 59, 62, 64, 73, 74, 83, 85, 111, 111, 115, 121, 138, 163, 174, 183, 254, 257, 262, 282, 300, 315, 392, 398, 454, 454], "q = (1, 0, 0)": [28, 32, 35, 36, 40, 60, 63, 65, 71, 72, 83, 85, 110, 111, 115, 123, 138, 163, 182, 184, 258, 259, 262, 284, 302, 313, 390, 400, 454, 454], "q = (1/2, 1/2, 0)": [47, 49, 53, 69, 71, 71, 80, 87, 87, 95, 108, 110, 120, 128, 156, 157, 160, 178, 245, 245, 258, 260, 297, 297, 334, 339, 370, 371, 895, 917], "q = (1/2, 1/2, 1/2)": [48, 48, 54, 67, 72, 73, 83, 83, 85, 97, 108, 110, 119, 128, 156, 157, 161, 178, 244, 247, 259, 260, 297, 297, 334, 339, 370, 371, 896, 916]}, "dispersion_cm-1": {"(ζ, 0, 0)": {"ζ = 0": [0, 0, 0, 35, 37, 59, 63, 68, 73, 77, 82, 87, 113, 114, 117, 125, 132, 158, 188, 188, 253, 255, 263, 276, 308, 319, 382, 409, 454, 454], "ζ = 1/2*": [16, 19, 32, 37, 37, 61, 63, 67, 72, 73, 82, 87, 112, 112, 116, 124, 136, 160, 184, 187, 253, 260, 263, 280, 306, 316, 385, 404, 454, 454], "ζ = 1": [28, 32, 35, 36, 40, 60, 63, 65, 71, 72, 83, 85, 110, 111, 115, 123, 138, 163, 182, 184, 258, 259, 262, 284, 302, 313, 390, 400, 454, 454]}, "(0, ζ, 0)": {"ζ = 0": [0, 0, 0, 35, 37, 63, 68, 73, 77, 82, 87, 105, 113, 114, 125, 132, 137, 155, 177, 188, 253, 255, 263, 274, 298, 319, 382, 383, 454, 792], "ζ = 1/2*": [47, 47, 53, 68, 70, 72, 84, 84, 87, 95, 108, 109, 119, 128, 156, 157, 160, 178, 245, 246, 258, 260, 297, 297, 334, 339, 371, 371, 895, 917], "ζ = 1": [28, 32, 35, 36, 40, 60, 63, 65, 71, 72, 83, 85, 110, 111, 115, 123, 138, 163, 182, 184, 258, 259, 262, 284, 302, 313, 390, 400, 454, 454]}, "(0, 0, ζ)": {"ζ = 0": [0, 0, 0, 35, 37, 59, 63, 68, 73, 77, 82, 87, 113, 114, 117, 126, 132, 155, 188, 194, 255, 263, 263, 279, 317, 319, 382, 387, 454, 454], "ζ = 1/4*": [9, 12, 21, 33, 36, 60, 63, 69, 72, 76, 82, 87, 113, 113, 117, 126, 133, 155, 189, 194, 257, 262, 264, 277, 317, 319, 382, 386, 454, 454], "ζ = 1/2": [14, 18, 28, 32, 34, 60, 63, 69, 71, 75, 82, 87, 112, 113, 117, 125, 133, 155, 189, 195, 258, 262, 264, 276, 316, 319, 382, 386, 454, 454]}}, "density_of_states": {"bin_width_cm-1": 50, "percent_of_modes": [10, 25, 16, 13, 5, 12, 6, 7, 0, 1, 0, 0, 0, 0, 0, 1, 1, 2, 1]}, "mean_frequency_cm-1": 202, "mean_frequency_by_element_cm-1": {"Ta": 151, "O": 426, "Br": 122, "Cl": 189}, "debye_temperature_of_the_mean_frequency_K": 388, "widest_gap_cm-1": 44, "branch_groups": [{"branches": 26, "range_cm-1": [0, 339], "kinetic_energy_percent": {"Br": 46, "Ta": 22, "Cl": 16, "O": 16}}, {"branches": 2, "range_cm-1": [370, 409], "kinetic_energy_percent": {"Cl": 85, "Ta": 13}}, {"branches": 2, "range_cm-1": [453, 919], "kinetic_energy_percent": {"O": 97}}], "zero_point_energy_meV_per_atom": 37.6, "vibrational_free_energy_meV_per_atom": {"50 K": 36, "100 K": 31, "200 K": 9, "298 K": -22, "600 K": -161, "1000 K": -403}, "vibrational_entropy_J_per_K_mol_atoms": {"50 K": 6.0, "100 K": 14.3, "200 K": 26.7, "298 K": 35.3, "600 K": 51.7, "1000 K": 64.2}, "isochoric_heat_capacity_J_per_K_mol_atoms": {"50 K": 8.8, "100 K": 15.2, "200 K": 20.5, "298 K": 22.4, "600 K": 24.2, "1000 K": 24.6}, "isochoric_specific_heat_at_298_K_J_per_g_K": 0.285, "mean_on_site_force_constant_N_per_m": {"Ta": 374, "O": 225, "Br": 93, "Cl": 109}, "rms_displacement_along_one_axis_at_298_K_Å": null, "rms_displacement_along_one_axis_at_0_K_Å": null, "rms_displacement_by_axis_at_298_K_Å": null}, "structure": {"cell": {"a": 12.992, "b": 3.805, "c": 11.246, "beta": 117.29}, "sites": [["Ta", "4i", 0.1217, 0, 0.1972], ["O", "4i", 0.3916, 0, 0.8225], ["Br", "4i", 0.1106, 0, 0.9515], ["Br", "4i", 0.0993, 0, 0.4001], ["Cl", "4i", 0.3186, 0, 0.2861]], "relaxed_in": "r²SCAN+rVV10", "starting_structure": "a calculated one from the Open Quantum Materials Database"}, "ground_state": {"method": "r²SCAN+rVV10", "program": "dft", "energy_above_hull_meV_per_atom": 2, "magnetic_order": "none"}, "notes_on_the_results": {"notes": ["No mode is imaginary at the wavevectors that were calculated. Between them the interpolation dips to 13i cm⁻¹ in a few modes, which is probably its own error. Calculated directly at q = (1/8, 1/8, −1/8), where it gave 7i, the lowest mode is 17 cm⁻¹.", "The zone's boundary is listed only where a wave doubles the cell. The softest mode there has 50% of its kinetic energy on Ta and 37% on Br, and moves the atoms mostly along a.", "The displacements are unsettled and may be far off, and the sums at 50 to 200 K are less sure than the rest, since they rest on the longest waves, which the interpolation makes too soft."]}, "run_times": {"this_property": ["r²SCAN+rVV10 single point (10 atoms, 120 k-points): 27 s on 4 vCPUs (Intel Xeon).", "r²SCAN+rVV10 single point, 98 runs: from 4 s (10 atoms, 96 k-points) to 2.7 min (80 atoms, 12 k-points) on 16 vCPUs, summing to 43 min.", "r²SCAN DFPT permittivity and Born charges with their ground state (10 atoms, 80 k-points, further k-points of its own for the field's response): 24 s on 16 vCPUs (Intel Xeon).", "phonopy, phonon spectrum and thermal properties from given force constants (10 atoms): 4 s on 4 vCPUs (Intel Xeon).", "phonopy, phonon density of states from given force constants (10 atoms): 2 s on 4 vCPUs (Intel Xeon).", "phonopy, phonon dispersion from given force constants (10 atoms): 2 s on 4 vCPUs (Intel Xeon).", "Together these used 12 vCPU-hours."]}}